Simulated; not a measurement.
{"reaction": "Rh(iPr-amd)(cod) + NH3 → Rh(NH2)(cod) + HiPr-amd", "what": "Exchange of iPr-amd in (1,5-cyclooctadiene)(N,N'-diisopropylacetamidinato)rhodium with NH3, in the gas", "ligands": {"iPr-amd": "N,N'-diisopropylacetamidinato", "cod": "1,5-cyclooctadiene", "NH2": "amido"}, "about": "Each species is calculated as one uncharged molecule in vacuum, in its lowest form found, whatever its form in a real solid, liquid or vapour. Molecules are chosen to fill series, and some have never been made.", "series": ["Exchange of X in Rh(cod)X with NH3, in the gas"], "method": {"program": "The DFT code, in Gaussian basis sets, with all electrons and scalar relativity (X2C).", "structures": "Shapes, conformers and spins were searched with the learned potential OrbMol-v2. The lowest few of each spin were then relaxed in PBE0-D3(BJ), which also gave the harmonic vibrations. That used x2c-TZVPPall on C and H, and the energies' basis on other atoms.", "energies": "Single points on those structures, each with a search for lower electronic states, in x2c-TZVPPall (quadruple zeta from K on) with added diffuse functions, and with no counterpoise correction. Open shells are unrestricted, and so is a singlet where that lowers it. Each species has the spin that is lowest in ωB97M-V, which is the main method. ωB97M(2) is a double hybrid. Its second-order term can fail badly for a partly filled d shell, above all in the first row.", "thermal_terms": "An ideal gas at 1 bar, of rigid rotors with PBE0-D3(BJ)'s unscaled harmonic vibrations. The entropy of modes under about 100 cm⁻¹ is damped by Grimme's formula. Only one conformer counts, so entropies and free energies of floppy molecules are rough. All the methods share these terms, and the spin–orbit shift.", "charges_and_bond_orders": "Intrinsic charges and spin populations come from the DFT code's own form of intrinsic atomic orbitals, and bond orders are Wiberg–Mayer indices in similar orbitals.", "spin_orbit_coupling": "Its shift is that of self-consistent two-component PBE0, in a triple-zeta basis with spin–orbit core potentials on heavy atoms. A light degenerate radical has its first-order lowering instead, and a free F, Cl or Br atom has its hydride's shift plus that lowering (an atom's from the DFT code's built-in PBE atom)."}, "check_against_measurements": "This reaction counts as unchecked, as the check had too few cases like it. On 30 measured exchange enthalpies (nearly all the mean, per ligand, of replacing all of a centre's halides, methyls or hydrides with HF or water), ωB97M-V is off by a mean of 5 kJ/mol (11%), and passes the marks that were set beforehand.", "check_of_the_search": "Of 139 random reactions that were searched again, with 2.5 times the effort and other random starts, 0 of 263 species and 2 of 32 saddles came out over 4 kJ/mol lower. The largest fall in a barrier was 41 kJ/mol (13%). The reaction enthalpies moved by a mean of 0.1 kJ/mol (0.04%). That leaves out 1 whose repeat hadn't ended.", "products_less_reactants": {"enthalpy_at_298_K_kJ_per_mol": {"ωB97M-V": 140.3, "PBE0-D3(BJ)": 133.3, "r²SCAN-D4": 131.9, "ωB97M(2)": 153.8}, "agreement": "The 4 values agree on its sign. They span 22 kJ/mol, or 16% of ωB97M-V's.", "its_parts_kJ_per_mol": {"ωB97M-V electronic energy": 142.1, "spin–orbit shift": -0.1, "PBE0-D3(BJ) zero-point energy": 1.6, "heating to 298 K": -3.3}, "PBE0-D3(BJ)_entropy_at_298_K_J_per_mol_K": 63, "ωB97M-V_Gibbs_energy_at_1_bar_kJ_per_mol": {"298 K": 122, "500 K": 107, "700 K": 92}, "D3(BJ)_dispersion's_part_of_PBE0's_value_kJ_per_mol": 26.3}, "barrier": {"path": "One step, in the reactant's spin, in which one molecule of the co-reactant binds to the centre, and passes a hydrogen to the leaving ligand's donor atom. No other mechanism was searched, and one may be faster. Any complex of the two reactants isn't calculated here. Where a Lewis acid meets a base such as NH3 or H2O, the barrier from their complex can be higher by 100 kJ/mol or more.", "search": "It's the lowest found in 40 tries with the learned potential OrbMol-v2, refined in PBE0-D3(BJ). Only the potential's own saddle, which lies close by, was followed downhill to both sides.", "check_against_measurements": "This kind of step is unchecked, as the check had no such case. A check on 9 measured activation energies (of β-hydride elimination from alkyls of B, Al and Ga, and of the decay of SiH4, Si2H6 and GeH4) missed its marks, as only 5 gave a saddle in PBE0. With ωB97M-V added for such saddles, 9 of the same cases give one, and ωB97M-V is off by a mean of 10 kJ/mol (6.3%), and most on Si2H6, whose saddle lies under its products. Its changes between like molecules are 83% off, and too few are clear for a verdict.", "notes": ["In enthalpy the saddle lies below the separate products, so parting those takes more than this barrier."], "from_the_separate_reactants_to_the_saddle_without_tunnelling": {"enthalpy_at_298_K_kJ_per_mol": {"ωB97M-V": 10.9, "PBE0-D3(BJ)": 0.6, "r²SCAN-D4": -3.9, "ωB97M(2)": 12.7}, "agreement": "The 4 values leave its sign open, as at least one is within 4 kJ/mol of zero. They span 17 kJ/mol, or 152% of ωB97M-V's.", "its_parts_kJ_per_mol": {"ωB97M-V electronic energy": 17.2, "spin–orbit shift": 0.0, "PBE0-D3(BJ) zero-point energy": -0.4, "heating to 298 K": -5.8}, "PBE0-D3(BJ)_entropy_at_298_K_J_per_mol_K": -168, "ωB97M-V_Gibbs_energy_at_1_bar_kJ_per_mol": {"298 K": 61, "500 K": 95, "700 K": 128}, "D3(BJ)_dispersion's_part_of_PBE0's_value_kJ_per_mol": -13.1}, "saddle_in_PBE0-D3(BJ)": {"imaginary_wavenumber_cm⁻¹": 1115, "breaking": [{"bond": "N–H", "length_Å": 1.302, "order": 0.44}, {"bond": "Rh–N", "length_Å": 3.048, "order": 0.0}], "forming": [{"bond": "N–H", "length_Å": 1.263, "order": 0.45}, {"bond": "Rh–N", "length_Å": 2.064, "order": 0.47}], "moving_hydrogen's_intrinsic_charge_e": 0.28, "centre's_intrinsic_charge_e": 0.6, "atoms_Å": "Rh 0.000 0.000 0.000; C 4.056 -2.629 -1.050; C 3.680 -2.394 0.409; C 4.625 -1.389 1.047; N 2.333 -1.890 0.523; C 1.255 -2.655 0.579; C 1.412 -4.151 0.694; N 0.065 -2.078 0.561; C -1.107 -2.842 0.968; C -2.025 -1.963 1.803; C -1.849 -3.469 -0.208; H 5.077 -3.008 -1.141; H 3.382 -3.346 -1.524; H 3.982 -1.691 -1.604; H 3.796 -3.342 0.953; H 4.550 -0.424 0.538; H 4.380 -1.235 2.099; H 5.660 -1.730 0.978; H 0.507 -4.688 0.429; H 1.691 -4.426 1.715; H 2.210 -4.496 0.039; H -0.791 -3.659 1.626; H -2.342 -1.083 1.240; H -2.914 -2.517 2.115; H -1.507 -1.612 2.697; H -1.190 -4.115 -0.791; H -2.239 -2.709 -0.885; H -2.691 -4.070 0.145; C 0.274 0.283 -2.933; C 0.547 1.708 -2.443; C 0.662 1.760 -0.936; C -0.392 2.060 -0.066; C -1.811 2.331 -0.483; C -2.310 1.323 -1.521; C -1.696 -0.042 -1.306; C -0.559 -0.512 -1.964; H -0.193 0.298 -3.927; H 1.226 -0.240 -3.051; H 1.476 2.072 -2.887; H -0.233 2.392 -2.781; H 1.669 1.928 -0.563; H -0.128 2.456 0.912; H -2.436 2.259 0.411; H -1.923 3.359 -0.851; H -2.100 1.672 -2.533; H -3.397 1.242 -1.455; H -2.383 -0.786 -0.920; H -0.438 -1.589 -2.042; N 1.383 0.235 1.514; H 2.057 -0.758 1.009; H 1.827 1.140 1.598; H 1.042 -0.028 2.430"}}, "rates": {"method": "Transition-state theory for this one path, with no tunnelling or recrossing, for a free precursor molecule in 100 Pa of the co-reactant. It's capped where the step or its reverse would outrun the collisions of hard spheres 5 Å across. Where the two bind by over about 90 kJ/mol, most of the precursor can be held as their complex, and reacts more slowly than this. It's the forward rate alone, in the high-pressure limit, so a small molecule at a reactor's pressure can be far slower, and a surface far faster. The rates aren't checked against measurements, and an error of 10 kJ/mol changes one 8-fold at 300 °C. The methods share their entropies, whose error can be tenfold too, and isn't in the spread.", "200 °C": {"log10_of_the_rate_per_s": {"ωB97M-V": -5.4, "PBE0-D3(BJ)": -4.6, "r²SCAN-D4": -4.5, "ωB97M(2)": -6.9}, "spread_across_methods_in_powers_of_ten": 2.4, "in_ωB97M-V": {"set_by": "the products' parting", "ΔH_kJ_per_mol": 140, "log10_of_the_prefactor_of_exp(−ΔH/RT)_per_s": 10.0}}, "300 °C": {"log10_of_the_rate_per_s": {"ωB97M-V": -2.7, "PBE0-D3(BJ)": -2.0, "r²SCAN-D4": -1.9, "ωB97M(2)": -3.9}, "spread_across_methods_in_powers_of_ten": 2.0, "in_ωB97M-V": {"set_by": "the products' parting", "ΔH_kJ_per_mol": 140, "log10_of_the_prefactor_of_exp(−ΔH/RT)_per_s": 10.1}}, "400 °C": {"log10_of_the_rate_per_s": {"ωB97M-V": -0.7, "PBE0-D3(BJ)": -0.2, "r²SCAN-D4": -0.1, "ωB97M(2)": -1.8}, "spread_across_methods_in_powers_of_ten": 1.7, "in_ωB97M-V": {"set_by": "the products' parting", "ΔH_kJ_per_mol": 140, "log10_of_the_prefactor_of_exp(−ΔH/RT)_per_s": 10.1}}}, "species": [{"species": "Rh(iPr-amd)(cod)", "name": "(1,5-cyclooctadiene)(N,N'-diisopropylacetamidinato)rhodium", "formula": "C16H29N2Rh", "spin": "singlet", "spins_tried": ["singlet", "triplet"], "starts_relaxed": {"by the learned potential": 66, "by DFT, until clearly higher": 2}, "in_PBE0-D3(BJ)": {"bonds_to_the_centre": [{"ligand": "iPr-amd", "count": 1, "binds": "by 2 of its 2 possible donor atoms", "distances_Å": {"Rh–N": [2.082, 2.094]}, "sum_of_those_bonds'_orders": 0.82, "ligand's_intrinsic_charge_e": -0.38}, {"ligand": "cod", "count": 1, "binds": "by 4 of its 4 possible donor atoms", "distances_Å": {"Rh–C": [2.096, 2.102, 2.115, 2.124]}, "sum_of_those_bonds'_orders": 1.99, "ligand's_intrinsic_charge_e": -0.22}], "angles_degrees": {"N–Rh–N": [63], "N–Rh–cod": [148]}, "centre's_charge_e": {"intrinsic": 0.59, "Bader": 0.62}, "dipole_moment_D": 1.29, "highest_filled_level_eV": -5.32, "orbital_gap_eV": 4.81, "zero_point_energy_kJ_per_mol": 1123.2, "entropy_at_298_K_J_per_mol_K": 625, "strongest_harmonic_infrared_bands_[cm⁻¹,km/mol]": [[1563, 393], [3002, 94], [3015, 102], [3067, 112], [3128, 154]], "atoms_Å": "Rh 0.000 0.000 0.000; C 3.466 -1.686 -0.522; C 3.043 -1.064 0.804; C 3.669 0.308 0.981; N 1.606 -0.980 0.920; C 0.844 -2.031 1.194; C 1.352 -3.361 1.664; N -0.441 -1.769 1.006; C -1.470 -2.773 1.114; C -2.791 -2.127 1.495; C -1.618 -3.588 -0.168; H 4.554 -1.724 -0.613; H 3.079 -2.702 -0.622; H 3.070 -1.097 -1.353; H 3.431 -1.695 1.614; H 3.409 0.964 0.149; H 3.324 0.772 1.906; H 4.757 0.230 1.016; H 1.227 -4.116 0.887; H 0.784 -3.693 2.534; H 2.403 -3.321 1.934; H -1.204 -3.469 1.921; H -3.148 -1.479 0.693; H -3.555 -2.885 1.678; H -2.676 -1.522 2.395; H -0.682 -4.083 -0.435; H -1.896 -2.938 -1.000; H -2.389 -4.353 -0.060; C -1.150 0.632 -2.674; C 0.015 1.622 -2.580; C 0.883 1.346 -1.372; C 0.717 1.971 -0.133; C -0.363 2.961 0.206; C -1.744 2.500 -0.266; C -1.863 0.995 -0.225; C -1.618 0.166 -1.322; H -1.980 1.062 -3.249; H -0.822 -0.251 -3.228; H 0.622 1.554 -3.485; H -0.352 2.649 -2.544; H 1.869 0.945 -1.593; H 1.581 2.017 0.523; H -0.377 3.071 1.293; H -0.124 3.953 -0.199; H -1.947 2.860 -1.276; H -2.513 2.942 0.370; H -2.496 0.602 0.565; H -2.109 -0.804 -1.329"}}, {"species": "NH3", "name": "ammonia", "formula": "H3N", "smiles": "N", "spin": "singlet"}, {"species": "Rh(NH2)(cod)", "name": "amido(1,5-cyclooctadiene)rhodium", "formula": "C8H14NRh", "spin": "singlet", "spins_tried": ["singlet", "triplet"], "starts_relaxed": {"by the learned potential": 54, "by DFT, until clearly higher": 4}, "in_PBE0-D3(BJ)": {"bonds_to_the_centre": [{"ligand": "NH2", "count": 1, "distances_Å": {"Rh–N": 1.947}, "bond_order": 0.73, "relaxed_force_constant_N_per_m": 271, "ligand's_intrinsic_charge_e": -0.43}, {"ligand": "cod", "count": 1, "binds": "by 4 of its 4 possible donor atoms", "distances_Å": {"Rh–C": [2.034, 2.059, 2.123, 2.145]}, "sum_of_those_bonds'_orders": 2.16, "ligand's_intrinsic_charge_e": -0.2}], "angles_degrees": {"N–Rh–cod": [144]}, "centre's_charge_e": {"intrinsic": 0.63, "Bader": 0.56}, "dipole_moment_D": 1.82, "highest_filled_level_eV": -5.66, "orbital_gap_eV": 4.35, "zero_point_energy_kJ_per_mol": 546.1, "entropy_at_298_K_J_per_mol_K": 413, "strongest_harmonic_infrared_bands_[cm⁻¹,km/mol]": [[578, 49], [594, 61], [3017, 90], [3065, 73], [3102, 61]], "atoms_Å": "Rh 0.000 0.000 0.000; N -0.727 -1.490 1.021; H -0.201 -2.337 1.211; H -1.138 -1.213 1.909; C 2.021 -0.862 -1.938; C 1.608 0.500 -2.515; C 0.404 1.082 -1.808; C 0.511 1.935 -0.710; C 1.799 2.412 -0.088; C 2.751 1.256 0.222; C 1.993 -0.023 0.518; C 1.705 -1.003 -0.473; H 3.087 -1.049 -2.119; H 1.480 -1.653 -2.463; H 1.387 0.387 -3.578; H 2.439 1.206 -2.455; H -0.520 1.109 -2.379; H -0.358 2.559 -0.495; H 1.543 2.920 0.845; H 2.289 3.163 -0.719; H 3.438 1.085 -0.610; H 3.376 1.515 1.079; H 2.080 -0.389 1.538; H 1.625 -2.033 -0.133"}}, {"species": "HiPr-amd", "name": "N,N'-diisopropylacetamidine", "formula": "C8H18N2", "smiles": "CC(=NC(C)C)NC(C)C", "spin": "singlet"}], "run_times": ["search over shapes, conformers and spins, with the learned potential OrbMol-v2, 4 runs (4 to 48 atoms): 11 to 1,209 s each on 4 vCPUs (AMD EPYC).", "PBE0-D3(BJ) relaxations and vibrations, in the DFT code (48 atoms): 807 s on 32 vCPUs (AMD EPYC).", "single points in four functionals, with PBE0's charges and bond orders, in the DFT code, 2 runs (48 to 52 atoms): 628 to 978 s each on 32 vCPUs (AMD EPYC).", "PBE0-D3(BJ) relaxations and vibrations, in the DFT code (4 atoms): 7 s on 4 vCPUs (AMD EPYC).", "single points in four functionals, with PBE0's charges and bond orders, in the DFT code (4 atoms): 15 s on 4 vCPUs (AMD EPYC).", "PBE0-D3(BJ) relaxations and vibrations, in the DFT code (24 atoms): 799 s on 8 vCPUs (AMD EPYC).", "single points in four functionals, with PBE0's charges and bond orders, in the DFT code (24 atoms): 567 s on 8 vCPUs (AMD EPYC).", "PBE0-D3(BJ) relaxations and vibrations, in the DFT code (28 atoms): 95 s on 16 vCPUs (AMD EPYC).", "single points in four functionals, with PBE0's charges and bond orders, in the DFT code (28 atoms): 60 s on 16 vCPUs (AMD EPYC).", "PBE0 single points without and with spin–orbit coupling, in the DFT code, 2 runs (48 to 52 atoms): 68 to 74 s each on 16 vCPUs (AMD EPYC).", "PBE0 single points without and with spin–orbit coupling, in the DFT code (4 atoms): 3 s on 4 vCPUs (AMD EPYC).", "PBE0 single points without and with spin–orbit coupling, in the DFT code, 2 runs (24 to 28 atoms): 14 to 44 s each on 8 vCPUs (AMD EPYC).", "search for the saddle point, with the learned potential OrbMol-v2 (52 atoms): 3,027 s on 4 vCPUs (AMD EPYC).", "PBE0-D3(BJ) saddle search and vibrations, in the DFT code (52 atoms): 702 s on 32 vCPUs (AMD EPYC)."]}